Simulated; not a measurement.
{"formula": "Y2Cu7Al", "space_group": "P-4m2", "property": "orbital make-up of the electronic states", "method": {"name": "r²SCAN, with Löwdin's projections of the states", "program": "our DFT code", "known_error": "In our tests on 61 crystals, our DFT code and VASP agreed within 0.05 eV on a centre and 1 point on a share nine times in ten, but another choice of orbitals often changes a share by 10 to 60% of itself, and typically moves a centre by 0.1 eV, or by 0.3 for an early metal's d and 0.7 for a metal's p."}, "notes": ["Our DFT code projects the states on free atoms' orbitals, made orthogonal by Löwdin's method, and our own script averages over energy, so counts and shares are approximate.", "A shell's centre is the mean energy of the middle 80% of its filled states, over all its element's atoms, and its marks are the means around their 10% and 90% points. Its count includes its share of the bonds, so a formally empty shell has one too.", "Energies are from the Fermi level, and states are counted down to −12 eV, or −17 for Y 4d and Al 3p. A shell may have gaps between its marks, so its centre is a mean and needn't be a level. Weight in a distant band can pull a mark far out, and the centre too.", "Densities of states are of both spins, and are converged to about 5%, except beside narrow peaks and in dips. Those at the Fermi level are averaged over about 0.1 eV, so beside a steep edge they take in its tail.", "The rest of the states lies in shells that aren't named, such as most elements' outer s, or in no orbital, as between the atoms. Most metals' empty p shells aren't projected on, so their neighbours' counts and shares take in part of that weight.", "The d shell of Y is wide enough to take in part of the neighbours' states, so its weight in the filled states and at the Fermi level can be too high."], "structure": {"cell": {"a": 3.826, "c": 10.879}, "sites": [["Y", "2g", 0, 0.5, 0.2434], ["Cu", "1a", 0, 0, 0], ["Cu", "1b", 0.5, 0.5, 0], ["Cu", "1c", 0.5, 0.5, 0.5], ["Cu", "2g", 0, 0.5, 0.6447], ["Cu", "2g", 0, 0.5, 0.8655], ["Al", "1d", 0, 0, 0.5]], "relaxed_in": "r²SCAN", "starting_structure": "a calculated one from the Alexandria database"}, "values": {"filled_shells": {"Y 4d": {"electrons_per_atom": 2.2, "centre_eV": -2.45, "lower_mark_eV": -5.2, "upper_mark_eV": -0.3}, "Cu 3d": {"electrons_per_atom": 9.7, "centre_eV": -3.24, "lower_mark_eV": -4.2, "upper_mark_eV": -2.1}, "Al 3p": {"electrons_per_atom": 2.6, "centre_eV": -3.15, "lower_mark_eV": -6.2, "upper_mark_eV": -0.4}}, "states_at_the_fermi_level_per_eV_per_atom": 0.5, "mean_states_per_eV_per_atom_in_ranges_from_the_fermi_level": {"−1.5 to 0 eV": 0.43, "−0.3 to 0 eV": 0.49, "0 to 0.3 eV": 0.49, "0 to 1.5 eV": 0.52}, "shares_at_the_fermi_level_percent": {"Y 4d": 35, "Cu 3d": 14, "Al 3p": 12, "the rest": 39}, "states_at_the_fermi_level_per_eV_per_atom_of_its_element": {"Y 4d": 0.87, "Cu 3d": 0.1, "Al 3p": 0.61}}, "ground_state": {"method": "r²SCAN", "program": "our DFT code", "energy_above_hull_meV_per_atom": 82, "magnetic_order": "none"}, "notes_on_the_results": {"notes": ["Within 1.5 eV of the Fermi level the density of states, per eV and atom and averaged over about 0.1 eV, is highest (0.57) at +1.15 eV. Within 1.5 eV of the Fermi level it is lowest (0.34) at −1.10 eV."]}, "run_times": {"this_property": ["Our DFT code, r²SCAN single point with density of states (10 atoms, 324 k-points, 1,734-point k-mesh for the density of states): 47 s on 16 vCPUs (Intel Xeon)."]}}